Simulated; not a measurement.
{"formula": "K2Ga2O(BO3)2", "space_group": "P321", "property": "refractive index and optical absorption", "method": {"name": "r²SCAN by independent particles, moved to HSE06's gap, without excitons, local fields, phonons or spin–orbit coupling", "program": "dft", "known_error": "In our tests on 54 crystals with direct gaps over 1.2 eV, it missed the refractive index measured below the gap by 3% on average, while Abbe numbers were about a quarter too high, and absorption near the edge was often only half the measured."}, "notes": ["The remaining notes are on the crystal's structure and ground state.", "The gap in r²SCAN is typically 20 to 30% too narrow, by our tests."], "structure": {"cell": {"a": 8.569, "c": 8.721}, "sites": [["K", "3e", 0.3518, 0, 0], ["K", "3f", 0.3208, 0, 0.5], ["Ga", "2c", 0, 0, 0.2054], ["Ga", "2d", "1/3", "2/3", 0.2723], ["Ga", "2d", "1/3", "2/3", 0.6849], ["B", "6g", -0.0002, 0.6647, 0.7571], ["O", "1a", 0, 0, 0], ["O", "2d", "1/3", "2/3", 0.4785], ["O", "6g", 0.0741, 0.8446, 0.7229], ["O", "6g", 0.1022, 0.5824, 0.7531], ["O", "6g", 0.1792, 0.7425, 0.2029]], "relaxed_in": "r²SCAN", "starting_structure": "a measured one from the Crystallography Open Database"}, "values": {"refractive_index_at_long_wavelengths": 1.57, "electronic_permittivity": 2.47, "refractive_index_at_589_nm": 1.59, "refractive_index_at_589_nm_by_polarisation": {"across c": 1.6, "along c": 1.56}, "birefringence_at_long_wavelengths": 0.039, "birefringence_at_589_nm": 0.041, "abbe_number": 61, "onset_of_direct_absorption_at_1_per_μm_eV": 6.05, "onset_above_band_gap_eV": 0.35, "onset_of_direct_absorption_at_10_per_μm_eV": 7.08, "direct_absorption_at_589_nm_per_μm": 0, "efficiency_of_an_ideal_solar_cell_0.5_μm_thick_by_direct_absorption_percent": 0.0}, "ground_state": {"method": "r²SCAN", "program": "dft", "energy_above_hull_meV_per_atom": 0, "magnetic_order": "none"}, "notes_on_the_results": {"notes": ["Every transition is moved up by 1.19 eV, which makes the least direct gap 5.71 eV, as in HSE06. That is also its band gap.", "The transition across r²SCAN's least direct gap, at Γ, is forbidden or nearly so: its Kane energy 2|p|²/m is under 0.01 eV. The first transition at that point whose mean Kane energy is 1 eV or more lies 0.31 eV higher.", "Direct absorption that is under 1 per μm, but can still matter in a thick piece, begins at the least direct gap of 5.71 eV.", "Some polarisation reaches 1 per μm at 6.03 eV, and at 6.78 eV all of them do, a spread of 0.75 eV. By axis, it is first reached at 6.03 eV across c and 6.78 eV along c.", "Up to 13 eV, the mean ε₂, smoothed by 0.1 eV, has peaks of 2.4 at 10.2 eV and 2.3 at 12.7 eV.", "The onsets share the error of HSE06's gap. In our tests on crystals other than halides to which it gave 4 to 6 eV, HSE06 missed 14 measured band gaps by 0.4 eV on average, nearly always too narrow, and 28 edges of absorption by as much, either way."]}, "run_times": {"this_property": ["HSE06 single point with band energies (39 atoms, 18 k-points, bands at 3 k-points): 75 s on 16 vCPUs (AMD EPYC).", "r²SCAN single point with independent-particle optics (39 atoms, 48 k-points, 256 bands, k·p interpolation between the k-points): 2.8 min on 4 vCPUs (AMD EPYC).", "r²SCAN single point with independent-particle optics (39 atoms, 48 k-points, 1 k-point for the optics, 74 empty bands): 20 s on 16 vCPUs (AMD EPYC).", "Together these used 37 vCPU-minutes."]}}